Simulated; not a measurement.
{"material": "amorphous Ta₅₆Nb₃₀Bi₁₄ oxide", "nominal_atomic_percent": {"Bi": 4.17, "Nb": 8.93, "O": 70.24, "Ta": 16.67}, "how_its_cells_were_made": "The learned potential PET-MAD-S 1.6 cooled 6 melts of about 101 atoms (starting temperature 3900 to 4400 K) at 87 to 97 K/ps, with its pressure corrected to DFT's, to 45% of their starting temperature, and then to 300 K in a few ps. VASP, in r²SCAN+rVV10 without spin, then relaxed each glass's atoms and volume at 0 K. Springs kept the hot anions from pairing. So fast a quench leaves more disorder than a real glass has, and the composition may really crystallise or unmix.", "cell": "Number 1 of 6. One cell's values scatter about the glass's.", "atoms_in_the_cell": {"Bi": 4, "Nb": 9, "O": 71, "Ta": 17}, "structure": {"method": "A learned potential's quench, last relaxed in r²SCAN+rVV10 by our DFT code.", "cubic_cell_side_angstrom": 11.558, "positions_angstrom": {"Bi": [[7.84, 6.38, 2.26], [1.85, 8.18, 4.29], [9.32, 2.86, 10.22], [1.09, 4.28, 8.79]], "Nb": [[7.49, 9.0, 6.91], [10.35, 8.85, 8.98], [6.55, 3.52, 5.08], [0.72, 10.64, 1.32], [7.64, 10.78, 10.28], [3.33, 1.29, 7.64], [7.59, 7.44, 10.33], [2.77, 2.79, 5.11], [9.19, 2.82, 6.82]], "O": [[7.51, 0.18, 2.49], [3.03, 1.87, 0.4], [10.81, 8.42, 4.68], [2.23, 3.36, 10.32], [1.2, 6.63, 0.73], [11.02, 3.85, 3.42], [8.06, 6.28, 0.09], [7.3, 10.6, 5.87], [4.66, 3.01, 4.73], [5.98, 6.83, 9.59], [0.91, 5.92, 3.67], [2.48, 9.29, 6.12], [0.75, 9.79, 2.96], [6.22, 11.19, 11.48], [8.39, 8.41, 2.63], [2.81, 2.8, 3.17], [8.18, 7.33, 6.17], [7.57, 9.02, 11.26], [9.91, 6.0, 4.67], [5.73, 8.31, 6.67], [3.96, 5.29, 2.92], [9.54, 10.21, 9.92], [5.99, 7.07, 4.27], [8.83, 1.0, 6.29], [1.07, 4.0, 1.26], [8.06, 2.71, 1.41], [0.16, 8.18, 7.41], [9.13, 3.91, 8.32], [5.43, 1.81, 2.07], [9.48, 9.08, 7.15], [5.91, 7.02, 1.58], [3.37, 8.37, 2.78], [11.38, 3.44, 10.34], [10.7, 2.13, 0.82], [9.47, 1.71, 3.59], [2.35, 1.14, 5.7], [6.02, 2.29, 11.05], [2.11, 6.09, 9.7], [10.74, 7.33, 2.17], [3.55, 6.84, 4.97], [8.43, 3.74, 5.3], [0.62, 0.73, 10.62], [7.2, 0.19, 8.63], [1.65, 4.24, 5.53], [0.14, 8.2, 10.1], [4.91, 0.45, 6.89], [4.48, 4.48, 9.71], [1.11, 0.83, 1.6], [3.55, 3.01, 6.99], [3.75, 7.38, 11.09], [4.03, 1.56, 9.32], [11.25, 5.89, 6.69], [9.96, 4.82, 1.43], [11.49, 10.46, 8.24], [10.44, 10.15, 1.28], [1.34, 2.08, 8.11], [5.95, 5.01, 6.08], [7.27, 9.18, 8.74], [6.4, 4.11, 3.31], [10.87, 3.21, 6.12], [6.97, 2.62, 7.13], [1.79, 9.51, 0.23], [8.41, 0.72, 11.14], [2.59, 8.59, 9.08], [4.01, 6.43, 7.64], [9.48, 10.47, 4.03], [10.15, 1.53, 8.62], [2.14, 11.3, 8.17], [6.76, 1.45, 4.87], [4.48, 4.0, 0.81], [9.17, 7.34, 9.24]], "Ta": [[6.76, 0.77, 6.88], [4.65, 7.01, 2.94], [0.29, 0.69, 8.83], [4.2, 2.87, 10.81], [6.81, 1.21, 0.91], [1.65, 9.41, 7.73], [8.32, 0.37, 4.15], [1.9, 7.76, 10.93], [10.15, 7.38, 6.07], [4.12, 6.27, 9.51], [1.17, 2.44, 0.24], [11.4, 4.79, 5.08], [10.11, 9.03, 2.85], [9.78, 2.98, 2.13], [5.04, 6.68, 6.03], [0.12, 5.61, 1.98], [4.52, 3.44, 2.61]]}}, "density": {"method": "The volume that VASP's r²SCAN+rVV10 gave after the learned potential's quench.", "known_error": "It was 4% from the measured density (root mean square) in 45 oxide glasses and dense films.", "g_per_cm3": 6.33}, "thermal_conductivity": {"method": "Calculated by the harmonic theory of Allen and Feldman, in r²SCAN+rVV10 without spin, by our plane-wave PAW DFT code. That relaxed the cell's atoms again at its volume, to 0.003 eV/Å, and found its force constants by perturbation theory, at 500 eV and Γ. They were interpolated to 4×4×4 wavevectors, with the long-ranged forces of the Born charges. A mode's diffusivity sums its couplings to the others by the heat flux, and we gave that sum's delta function a Gaussian's standard deviation of 1.1 meV, which is four spacings of the lower half of the modes. The modes have Bose–Einstein statistics, and the structure is frozen at every temperature. Anharmonicity, the long free paths of sound waves, any electrons' heat and a film's interfaces are left out.", "known_error": "It usually reads low, and it failed its check on films. For about 55 bulk oxide glasses at room temperature, it gave a median 0.8 of the measured value, and 0.65 to 1.1 for eight in ten. About a quarter of those were measured as diffusivities, which we multiplied by our own heat capacities. For 19 oxide and nitride films the median was 0.8 too, but that range was 0.5 to 1.6, and it predicted the changes between one laboratory's films no better than assuming none. In–Zn and In–Ga–Zn oxides read 0.45 to 0.75, and no oxide of Hf or Zr could be checked. Other temperatures are nearly unchecked, and the cold values can be much lower still, as Si₃N₄'s was at 100 K.", "at_300_k_w_per_m_k": 0.553, "along_x_y_and_z_at_300_k_w_per_m_k": [0.552, 0.546, 0.562], "by_temperature_w_per_m_k": {"100 K": 0.284, "150 K": 0.384, "200 K": 0.457, "250 K": 0.512, "300 K": 0.553, "400 K": 0.608, "500 K": 0.641, "600 K": 0.661}}, "dielectric_response": {"method": "Perturbation theory in r²SCAN+rVV10 by our DFT code, on a shifted 2×2×2 mesh, with the ions' part from the harmonic modes at Γ. One soft mode can dominate that part in a cell.", "known_error": "These weren't themselves checked against measurements. In 356 oxide cells both constants were a median 2% above those of a method in VASP, whose static constant erred by about 25% against measured oxides. That one was 1.6 to 1.8 times too high for five of nine films with much La or Zr, and only 0.4 to 0.6 of the four highest measured constants, those of Nb₂O₅, SrTa₂O₆, LaLuO₃ and a bismuth borate.", "electronic_dielectric_constant": 4.18, "static_dielectric_constant": 19.5, "mean_born_charges_e": {"Bi": 4.22, "Nb": 5.76, "O": -2.44, "Ta": 6.15}}, "run_times": ["r²SCAN+rVV10 relaxation, perturbation theory with a field and Allen–Feldman sums in our DFT code (101 atoms): 724 s on 16 vCPUs (AMD EPYC)."]}